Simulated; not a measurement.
{"formula": "P4S10", "space_group": "P-1", "property": "effective masses", "method": {"name": "r²SCAN+rVV10 without spin–orbit coupling or phonons, as the bare bands' conductivity masses, averaged over each edge's carriers at 300 K", "program": "The DFT code and BoltzTraP2 26.3.1"}, "notes": ["A carrier's mass is the harmonic mean over directions.", "The distance to the next band is the least at one k-point, among the states within 0.1 eV of the edge.", "Coordinates of k are in the reciprocal axes of the conventional cell.", "The remaining notes are on the crystal's structure and ground state.", "In a crystal of molecules, the gap in r²SCAN+rVV10 was typically 35 to 45% narrower than by G₀W₀ in our tests."], "caution": "Some of these results are doubtful; see the notes after them.", "structure": {"cell": {"a": 9.063, "b": 9.178, "c": 9.208, "alpha": 92.58, "beta": 101.38, "gamma": 109.86}, "sites": [["P", "2i", 0.0935, 0.3396, 0.2852], ["P", "2i", 0.1821, 0.8464, 0.0403], ["P", "2i", 0.256, 0.5835, 0.8134], ["P", "2i", 0.2691, 0.9386, 0.7013], ["S", "2i", 0.009, 0.4865, 0.7122], ["S", "2i", 0.0222, 0.8403, 0.5969], ["S", "2i", 0.0642, 0.2506, 0.0626], ["S", "2i", 0.208, 0.9288, 0.2425], ["S", "2i", 0.2868, 0.6739, 0.0365], ["S", "2i", 0.2955, 0.0279, 0.9232], ["S", "2i", 0.3189, 0.4298, 0.3747], ["S", "2i", 0.3442, 0.4219, 0.8073], ["S", "2i", 0.3736, 0.1069, 0.5987], ["S", "2i", 0.3728, 0.7651, 0.6975]], "relaxed_in": "r²SCAN+rVV10", "starting_structure": "a calculated one from the Materials Project"}, "values": {"electron_mass_mₑ": 2.5, "electron_masses_by_direction_mₑ": {"at 28° from the normal to the ab plane": 1.6, "at 22° from the normal to the ac plane": 3.2, "at 15° from a": 3.5}, "electron_density_of_states_mass_mₑ": 3.4, "effective_density_of_conduction_states_at_300_K_per_cm3": 1.6e+20, "conduction_bottom_at": "near k = (0.14, −0.54, 0.44)", "distance_to_the_next_conduction_band_eV": 0.01, "hole_mass_mₑ": 3.9, "hole_masses_by_direction_mₑ": {"at 33° from the normal to the ab plane": 2.2, "at 34° from b": 4.6, "at 45° from c": 11}, "hole_density_of_states_mass_mₑ": 6.4, "effective_density_of_valence_states_at_300_K_per_cm3": 4.1e+20, "valence_top_at": "near k = (0.31, −0.63, 0.22)", "distance_to_the_next_valence_band_eV": 0.01}, "ground_state": {"method": "r²SCAN+rVV10", "program": "dft", "energy_above_hull_meV_per_atom": 0, "magnetic_order": "none"}, "notes_on_the_results": {"notes": ["The remaining notes are on the crystal's structure and ground state.", "Learned potentials relaxed some other structures of this formula and put them higher, and DFT didn't calculate them, so one may still be lower."], "on_the_method": {"known_error": "We have no test on crystals of molecules or on bands as narrow as its holes', whose masses depend strongly on the functional, and whose real carriers often hop as small polarons."}}, "run_times": {"this_property": ["r²SCAN+rVV10 single point with band energies, 6 runs (28 atoms, 18 k-points): from 18 s (bands at 2 k-points) to 2.5 min (bands at 320 k-points) on 16 vCPUs, summing to 8.9 min.", "BoltzTraP2, band interpolation and Boltzmann transport (28 atoms, 14 bands, 562 irreducible k-points): 7 s on 4 vCPUs (AMD EPYC).", "Together these used 2.4 vCPU-hours."]}}